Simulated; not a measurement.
{"conductor": "Os (hcp)", "boundary": "(10-11)[1-210] symmetric tilt boundary", "disorientation_deg": 57, "series": ["The resistance of grain boundaries in Os (hcp): symmetric tilt about [1-210]", "The resistance of grain boundaries in Os (hcp): twins by 180° about the boundary's normal", "The resistance of the (10-11)[1-210] symmetric tilt boundary in hcp conductors"], "method": "Landauer transmission at zero bias between two semi-infinite perfect crystals, from plane-wave PAW DFT in our DFT code, in r²SCAN, PBEsol, LAK (the meta-GGA of Lebeda, Aschebrock and Kümmel) and PBEsol+SOC (with spin–orbit coupling), all on one structure. The junction's potential comes from a slab of 46 atoms, with about 15 Å or more of each crystal, k-points that span 38 Å or more, a Gaussian smearing of 0.1 eV and no search for lower electronic states. Each crystal's potential comes from a bulk run of its own. The plane waves fade out smoothly around 540 eV in r²SCAN, 330 eV in PBEsol, 570 eV in LAK and 330 eV in PBEsol+SOC. The conductance per area, G, is averaged over the electrons' energies at 300 K, with the atoms at rest, and is summed over 1,146 inequivalent k-points in r²SCAN, which the program refined. With G₁ and G₂ the perfect crystals' ballistic conductances, the specific resistance is 1/G − (1/G₁ + 1/G₂)/2, a formula that takes the arriving electrons' directions to be randomised. 1 fΩ m² is 10⁻¹⁵ Ω m². In r²SCAN, PBEsol, LAK and PBEsol+SOC we left out the program's second self-consistent run, at 300 K and on refined k-points.", "structure_found_by": "The clean boundary is flat, ordered and at 0 K. 1,428 trials on interatomic potentials, ranked by the learned potential PET-MAD, proposed its forms. r²SCAN relaxed the best in a periodic bicrystal, whose boundaries are about 13 Å apart, and this is the lowest that ended soundly, or the simplest that ties with it. It was then set between two perfect crystals at r²SCAN's lattice, which were held at the offset of that bicrystal's grains, and r²SCAN relaxed the 19 Å between them again, in a slab with about 7 Å or more of each.", "tests": "On 15 ordered grain boundaries in 11 conductors, 25 Å of each crystal in the slab changed the resistance by at most 0.5%. Relaxing a region about 10 Å thicker around each of those boundaries changed its resistance by at most 2%. As a second code, SIESTA with TBtrans repeated 200 of our smaller ordered boundaries in PBEsol, on the same structures and by the same formula. Of those, 95 had a guest, and 183 were drawn at random. It gave no result on 2 more. Our DFT code's whole resistance differed from SIESTA's by a median 1.3%, and by at most 20%.", "lab_check": "This method missed its lab check. As a share of what measured polycrystals show for each boundary crossed, which is itself uncertain by up to twofold, the median resistance of clean coincidence boundaries was about 90% in Al, 20% in Cu and 20% in Ni. Against less certain measurements it was about 50% in Au and 80% in Mo. Aluminium's coherent twin resisted 9 times as much as in its one measurement, in each of two programs. Earlier studies by this method missed too, as real boundaries in bulk metals resisted more than the calculated ones.", "results": {"r²SCAN": {"specific_resistance_fOhm_m2": 0.354, "conductance_per_fOhm_m2": 0.9058, "perfect_crystal's_ballistic_conductance_per_fOhm_m2": 1.33, "percent_of_channels_reflected": 32.1, "program's_estimate_of_the_k_sum's_error_in_the_conductance_percent": 0.5}, "PBEsol": {"specific_resistance_fOhm_m2": 0.35, "conductance_per_fOhm_m2": 0.9133, "perfect_crystal's_ballistic_conductance_per_fOhm_m2": 1.34, "percent_of_channels_reflected": 32.0, "program's_estimate_of_the_k_sum's_error_in_the_conductance_percent": 0.5}, "LAK": {"specific_resistance_fOhm_m2": 0.362, "conductance_per_fOhm_m2": 0.88, "perfect_crystal's_ballistic_conductance_per_fOhm_m2": 1.29, "percent_of_channels_reflected": 31.9, "program's_estimate_of_the_k_sum's_error_in_the_conductance_percent": 0.5}, "PBEsol+SOC": {"specific_resistance_fOhm_m2": 0.389, "conductance_per_fOhm_m2": 0.8553, "perfect_crystal's_ballistic_conductance_per_fOhm_m2": 1.28, "percent_of_channels_reflected": 33.3, "program's_estimate_of_the_k_sum's_error_in_the_conductance_percent": 0.6}}, "range_across_methods_as_percent_of_their_mean": 10.7, "resistivity_that_one_such_boundary_across_a_line_every_10_nm_would_add_uOhm_cm": {"r²SCAN": 3.54, "PBEsol": 3.5, "LAK": 3.62, "PBEsol+SOC": 3.89}, "copper_calculated_likewise": {"boundary": "Σ5 (210)[001] symmetric tilt boundary", "specific_resistance_fOhm_m2": {"r²SCAN": 0.142, "PBEsol": 0.14, "LAK": 0.146}, "this_boundary's_over_that": {"r²SCAN": 2.5, "PBEsol": 2.5, "LAK": 2.5}}, "the_boundary": {"about": "In r²SCAN, for the clean boundary in the periodic bicrystal. A bond joins atoms within 3.28 Å. An atom is disturbed if its neighbours lie, as a root mean square, over a tenth of the shortest bond from their places in either grain.", "lattice_constants_A": [2.738, 2.738, 4.318], "energy_J_m2": 0.77, "excess_volume_A3_per_A2": 0.07, "repeat's_area_A2": 13.5, "the_boundary's_plane_is": "a mirror", "disturbed_atoms_per_nm2": 14.8, "net_bonds_missing_per_nm2": 0.0, "shortest_distances_A": {"bicrystal": {"Os–Os": 2.56}, "bulk": {"Os–Os": 2.68}}}, "its_electrons": {"method": "r²SCAN", "percent_reflected_at_0.15_eV_below_the_Fermi_level_at_it_and_0.15_eV_above": [32, 32, 32], "least_and_most_Bader_charge_e": {"between_the_crystals": {"Os": [-0.02, 0.02]}, "in_the_lower_crystal": {"Os": 0.0}}}, "structure": {"repeat_in_the_plane_A": [[2.738, 0.0, 0.0], [-1.369, 4.9258, 0.0]], "lower_crystal": {"fills_the_heights_below_A": 3.15, "vectors_A": [[-2.738, 0.0, 0.0], [-1.369, -4.9258, 0.0], [1.369, 1.1414, 2.0784]], "atoms_A": [["Os", -1.369, 1.327, 6.441], ["Os", 0.0, 3.599, 6.095]]}, "atoms_between_A": [["Os", 1.369, 2.46, 4.016], ["Os", 0.0, 0.183, 4.367], ["Os", 0.0, 3.595, 6.091], ["Os", 1.369, 1.326, 6.441], ["Os", 1.369, 4.747, 8.185], ["Os", 0.0, 2.471, 8.512], ["Os", 1.369, 0.956, 10.223], ["Os", 1.369, 3.566, 10.626], ["Os", 0.0, 4.783, 12.535], ["Os", 0.0, 2.13, 12.535], ["Os", 1.369, 3.566, 14.445], ["Os", 1.369, 0.956, 14.848], ["Os", 0.0, 2.471, 16.559], ["Os", 1.369, 4.747, 16.886], ["Os", 1.369, 1.326, 18.63], ["Os", 0.0, 3.595, 18.98], ["Os", 0.0, 0.183, 20.703], ["Os", 1.369, 2.46, 21.055]], "upper_crystal": {"fills_the_heights_above_A": 21.921, "vectors_A": [[2.738, 0.0, 0.0], [1.369, 4.9258, 0.0], [-1.369, -1.1414, 2.0784]], "atoms_A": [["Os", 2.738, 3.599, 18.976], ["Os", 1.369, 1.327, 18.63]]}}, "run_times": ["r²SCAN relaxation between two leads, in our DFT code (30 atoms): 38 s on 16 vCPUs (AMD EPYC).", "r²SCAN transmission in our DFT code (46 atoms): 660 s on 16 vCPUs (AMD EPYC 9755).", "PBEsol transmission in our DFT code (46 atoms): 550 s on 16 vCPUs (AMD EPYC 9755).", "LAK transmission in our DFT code (46 atoms): 927 s on 16 vCPUs (AMD EPYC 9755).", "PBEsol+SOC transmission in our DFT code (46 atoms): 501 s on 32 vCPUs (AMD EPYC)."]}